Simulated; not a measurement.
{"material": "I4/mmm Gd₂BiO₂(103) on Cmcm VB(010)", "family": "joints between two conductors", "design": {"substrate": "VB", "film": "Gd2BiO2", "fit": 1}, "method": "One abrupt interface between two stoichiometric slabs in vacuum, at 0 K, with the film strained to the substrate. Each crystal was relaxed beforehand in r²SCAN+rVV10 in VASP. The learned potential PET-MAD ranked its faces and endings, and with D3 chose the arrangement, and but for a ferromagnet set the film's thinning and inner displacements and each slab's far face, which DFT holds as they are. r²SCAN+rVV10 in our DFT code (PAW, 480 eV, dipole correction) relaxed up to 6 Å on each side of the interface, and the same atoms of each slab alone, for up to three pairs of endings. The values are those of the pair with the highest work of separation less what its two cuts cost in the potential.", "check_against_measurements": {"summary": "The works were compared with published values for 30 pairs. The 6 pairs of solid elements, whose values rest on estimated surface energies, were 0.27 J/m² off (root mean square), but the 24 of a metal on a carbide, nitride or boride, mostly measured as liquid drops and then raised by 28% (the median by which the solid metals' calculated surface energies exceed their liquids' measured surface tensions), were 1.3 J/m² too high on average, and their differences hardly beat predicting none (1.15 against 1.26 J/m²). The work functions of 41 faces, nearly all of elements, were 0.31 eV off, and 0.11 eV too low on average. Works between other compounds, and the distance, are unchecked. About a fifth of the library was added after this comparison: most of its magnets, ordered alloys and semimetals, every crystal of over 24 atoms, and those with Pr, Nd or a noble gas.", "properties": {"work of separation": {"bar": "missed, with an error in a change of 1.18 J/m², against a bar of 0.45 and 1.44 for predicting no change", "least_change_taken_as_resolved": "1.45 J/m²"}, "contact potential": {"bar": "missed, with an error in a change of 0.41 eV, against a bar of 0.30 and 0.82 for predicting no change", "least_change_taken_as_resolved": "0.45 eV"}}}, "known_limit": "Where our DFT code holds a lanthanide's 4f shell in the core, it uses pslibrary's PAW files with an added f projector. That projector was set by agreement with VASP, so a repeat in VASP isn't wholly independent. Where a line on other endings gives only their values, their warnings weren't printed. Such an ending may have a field, charge in its bands, next to no gap or rearranged atoms, as about half of those in a test of junctions did.", "warnings": ["The 4f electrons of Gd are held in the core, as for a trivalent atom.", "Nothing tests whether the two crystals would react, or whether this interface could be grown. Other faces, endings or oxygen contents can give very different values."], "substrate": {"formula": "VB", "space_group": "Cmcm", "lattice_lengths_A": [3.031, 7.999, 2.955], "face": "(010)", "cells_in_the_ending": 1, "outer_planes_before_relaxing": "V, B at 0.7 Å, B at 1.7 Å, V at 2.4 Å", "bare_work_function_eV": 3.99}, "film": {"formula": "Gd2BiO2", "space_group": "I4/mmm", "lattice_lengths_A": [3.882, 3.882, 13.511], "face": "(103)", "cells_in_the_ending": 1, "outer_planes_before_relaxing": "O, Gd₂Bi at 0.7 Å, O at 1.5 Å, O at 2.9 Å", "bare_work_function_eV": 3.52}, "fit": "3 cells of Gd₂BiO₂(103) on 12 of VB(010), with [33-1] along [302], in 107.5 Å² and 204 atoms; the film is strained by +1.9% and +1.5% in the plane and −2.0% along its normal", "values": {"work_of_separation_J_per_m2": 2.41, "shortest_distance_across_A": 1.88, "contact_potential_eV": -0.47}, "standard_errors": {}, "definitions": {"work_of_separation_J_per_m2": "The energy to part the interface into two relaxed slabs, with the film still strained.", "shortest_distance_across_A": "The shortest distance between an atom of the substrate and one of the film.", "contact_potential_eV": "The film's work function less the substrate's, on the bare faces that join."}, "search": ["the learned potential PET-MAD, with D3's dispersion, relaxed 32 placings of 2 pairs of endings, and has a work of separation of 2.56 J/m² for this one", "VB ends, before relaxing and in one cell of its face, in V, B at 0.7 Å, B at 1.7 Å, V at 2.4 Å", "Gd₂BiO₂ ends, before relaxing and in one cell of its face, in O, Gd₂Bi at 0.7 Å, O at 1.5 Å, O at 2.9 Å", "the potential has no spin, and was given Y in place of Gd"], "other_endings": ["in the same DFT with VB ending in B, V at 0.7 Å, V at 2.3 Å, B at 3.0 Å, which ranks 1.12 J/m² behind: contact potential −1.84 eV and work of separation 1.64 J/m²"], "bonding": "shortest distance across 1.88 Å (O–V, the film's atom first); contacts within 1.17 times their covalent radii and 0.7 Å of both atoms' shortest: O–V 3.7 per nm² at 1.88–2.15 Å, Bi–V 9.3 per nm² at 2.75–3.38 Å, Gd–V 6.5 per nm² at 3.07–3.73 Å, Gd–B 0.9 per nm² at 3.23 Å", "structure": {"cell_A": [[5.91, 9.092, 0.0], [-5.91, 9.092, 0.0], [0.0, 0.0, 35.84]], "symbols": "V B B V V B B V V B B V V B B V V B B V V B B V V B B V V B B V V B B V V B B V V B B V V B B V V B B V V B B V V B B V V B B V V B B V V B B V V B B V V B B V V B B V V B B V V B B V V B B V V B B V V B B V V B B V V B B V V B B V V B B V V B B V V B B V V B B V V B B V V B B V V B B V O Gd Bi Gd O O Gd Bi Gd O O Gd Bi Gd O O Gd Bi Gd O O Gd Bi Gd O O Gd Bi Gd O O Gd Bi Gd O O Gd Bi Gd O O Gd Bi Gd O O Gd Bi Gd O O Gd Bi Gd O O Gd Bi Gd O", "substrate_atoms": 144, "positions_from_the_learned_potential_A": [[-0.74, 6.06, 6.92], [-2.22, 7.57, 7.49], [-0.74, 7.58, 8.49], [-2.22, 9.09, 9.18], [-0.74, 7.58, 10.81], [-2.22, 6.06, 11.48], [-0.74, 6.06, 12.49], [-2.21, 7.58, 13.17], [-0.74, 6.08, 14.79], [-2.21, 7.58, 15.55], [-0.73, 7.58, 16.53], [-2.14, 9.16, 17.2], [-0.74, 9.09, 6.92], [-2.22, 10.6, 7.49], [-0.74, 10.61, 8.49], [-2.22, 12.12, 9.18], [-0.74, 10.61, 10.81], [-2.22, 9.09, 11.48], [-0.74, 9.09, 12.49], [-2.21, 10.6, 13.17], [-0.73, 9.09, 14.83], [-2.21, 10.61, 15.52], [-0.7, 10.63, 16.5], [-2.2, 12.16, 17.13], [-0.74, 12.12, 6.92], [-2.22, 13.64, 7.49], [-0.74, 13.64, 8.49], [3.69, 6.06, 9.18], [-0.74, 13.64, 10.81], [-2.22, 12.12, 11.48], [-0.74, 12.12, 12.49], [-2.22, 13.64, 13.15], [-0.74, 12.11, 14.79], [-2.22, 13.63, 15.46], [-0.72, 13.63, 16.4], [3.73, 5.98, 17.14], [-3.69, 9.09, 6.92], [0.74, 1.51, 7.49], [-3.69, 10.61, 8.49], [0.74, 3.03, 9.18], [-3.69, 10.61, 10.81], [-5.17, 9.09, 11.48], [-3.69, 9.09, 12.49], [0.74, 1.51, 13.16], [-3.69, 9.09, 14.84], [0.73, 1.51, 15.5], [-3.7, 10.61, 16.54], [0.71, 3.06, 17.09], [-3.69, 12.12, 6.92], [0.74, 4.54, 7.49], [2.22, 4.55, 8.49], [0.74, 6.06, 9.18], [2.22, 4.55, 10.81], [0.74, 3.03, 11.48], [-3.69, 12.12, 12.49], [0.74, 4.55, 13.15], [-3.69, 12.1, 14.81], [0.74, 4.54, 15.44], [2.21, 4.53, 16.43], [0.69, 5.99, 17.11], [2.22, 6.06, 6.92], [0.74, 7.57, 7.49], [2.22, 7.58, 8.49], [0.74, 9.09, 9.18], [2.22, 7.58, 10.81], [0.74, 6.06, 11.48], [2.22, 6.06, 12.49], [0.74, 7.58, 13.16], [2.22, 6.06, 14.8], [0.74, 7.56, 15.51], [2.21, 7.48, 16.49], [0.91, 9.13, 17.11], [2.22, 9.09, 6.92], [0.74, 10.6, 7.49], [2.22, 10.61, 8.49], [0.74, 12.12, 9.18], [2.22, 10.61, 10.81], [0.74, 9.09, 11.48], [2.22, 9.09, 12.49], [0.74, 10.61, 13.15], [2.22, 9.08, 14.8], [0.74, 10.63, 15.46], [2.22, 10.72, 16.4], [0.75, 12.19, 17.1], [2.22, 12.12, 6.92], [0.74, 13.64, 7.49], [2.22, 13.64, 8.49], [0.74, 15.15, 9.18], [2.22, 13.64, 10.81], [0.74, 12.12, 11.48], [2.22, 12.12, 12.49], [0.74, 13.64, 13.14], [2.22, 12.13, 14.75], [0.74, 13.63, 15.42], [2.22, 13.63, 16.34], [0.78, 15.08, 17.08], [-3.69, 6.06, 6.92], [0.74, 16.67, 7.49], [-3.69, 7.58, 8.49], [-5.17, 9.09, 9.18], [-3.69, 7.58, 10.81], [0.74, 15.15, 11.48], [-3.69, 6.06, 12.49], [0.74, 16.68, 13.17], [-3.69, 6.09, 14.79], [0.74, 16.68, 15.54], [-3.69, 7.6, 16.56], [-5.26, 9.16, 17.19], [-0.74, 15.15, 6.92], [3.69, 7.57, 7.49], [-0.74, 16.67, 8.49], [3.69, 9.09, 9.18], [-0.74, 16.67, 10.81], [3.69, 6.06, 11.48], [-0.74, 15.15, 12.49], [3.7, 7.58, 13.16], [-0.74, 15.17, 14.81], [3.69, 7.55, 15.52], [-0.75, 16.67, 16.54], [3.52, 9.13, 17.12], [5.17, 9.09, 6.92], [3.69, 10.6, 7.49], [-0.74, 1.52, 8.49], [3.69, 12.12, 9.18], [-0.74, 1.52, 10.81], [3.69, 9.09, 11.48], [5.17, 9.09, 12.49], [3.7, 10.61, 13.15], [5.16, 9.09, 14.83], [3.69, 10.63, 15.47], [-0.78, 1.53, 16.48], [3.71, 12.21, 17.13], [-0.74, 3.03, 6.92], [-2.22, 4.54, 7.49], [-0.74, 4.55, 8.49], [-2.22, 6.06, 9.18], [-0.74, 4.55, 10.81], [3.69, 12.12, 11.48], [-0.74, 3.03, 12.49], [-2.21, 4.55, 13.13], [-0.73, 3.02, 14.78], [-2.22, 4.54, 15.42], [-0.75, 4.54, 16.35], [-2.22, 5.96, 17.11], [0.14, 0.3, 28.92], [0.14, 2.37, 28.16], [0.13, 14.68, 28.17], [-3.8, 8.61, 28.23], [-3.8, 10.69, 27.53], [0.14, 2.75, 26.03], [2.11, 13.98, 25.4], [0.14, 17.18, 25.3], [-3.8, 11.07, 25.29], [0.14, 13.17, 24.66], [2.11, 14.46, 23.21], [-3.81, 7.51, 22.61], [0.14, 1.51, 22.55], [0.14, 13.65, 22.5], [0.13, 15.79, 21.86], [-3.8, 8.07, 20.48], [-3.78, 10.25, 19.86], [-0.21, 4.34, 19.35], [0.11, 16.4, 19.76], [-5.65, 9.43, 19.06], [-1.83, 9.39, 28.92], [-1.83, 11.46, 28.16], [-1.84, 5.59, 28.17], [0.14, 8.61, 28.23], [0.14, 10.69, 27.53], [-1.83, 11.84, 26.03], [0.14, 4.88, 25.4], [-1.83, 8.09, 25.3], [0.14, 11.07, 25.29], [-1.83, 4.08, 24.66], [0.15, 5.36, 23.21], [0.18, 7.52, 22.6], [-1.79, 10.52, 22.61], [-1.83, 4.57, 22.51], [-1.81, 6.71, 21.88], [0.17, 8.13, 20.44], [0.1, 10.22, 19.74], [-1.93, 13.3, 19.61], [-1.8, 7.34, 19.8], [-1.9, 9.43, 19.08], [2.12, 9.39, 28.92], [2.11, 11.46, 28.16], [2.1, 5.59, 28.17], [4.08, 8.61, 28.23], [4.08, 10.69, 27.53], [2.11, 11.84, 26.03], [-1.83, 13.98, 25.4], [2.11, 8.09, 25.3], [4.08, 11.07, 25.29], [2.11, 4.08, 24.66], [-1.83, 14.45, 23.22], [4.06, 7.51, 22.61], [2.12, 10.75, 22.38], [2.11, 4.57, 22.51], [2.12, 6.7, 21.83], [4.08, 8.13, 20.45], [4.16, 10.23, 19.78], [2.06, 13.49, 19.25], [2.13, 7.3, 19.68], [2.16, 9.33, 18.79]], "relaxed_positions_A": [[-0.74, 6.06, 6.92], [-2.22, 7.57, 7.49], [-0.74, 7.58, 8.49], [-2.22, 9.09, 9.18], [-0.74, 7.58, 10.81], [-2.22, 6.06, 11.48], [-0.74, 6.06, 12.49], [-2.22, 7.58, 13.17], [-0.74, 6.08, 14.8], [-2.21, 7.58, 15.55], [-0.74, 7.59, 16.53], [-2.21, 9.14, 17.24], [-0.74, 9.09, 6.92], [-2.22, 10.6, 7.49], [-0.74, 10.61, 8.49], [-2.22, 12.12, 9.18], [-0.74, 10.61, 10.81], [-2.22, 9.09, 11.48], [-0.74, 9.09, 12.49], [-2.22, 10.6, 13.17], [-0.73, 9.09, 14.85], [-2.21, 10.62, 15.56], [-0.71, 10.63, 16.51], [-2.19, 12.21, 17.17], [-0.74, 12.12, 6.92], [-2.22, 13.64, 7.49], [-0.74, 13.64, 8.49], [3.69, 6.06, 9.18], [-0.74, 13.64, 10.81], [-2.22, 12.12, 11.48], [-0.74, 12.12, 12.49], [-2.22, 13.64, 13.15], [-0.74, 12.11, 14.79], [-2.21, 13.64, 15.46], [-0.72, 13.63, 16.4], [3.76, 5.95, 17.16], [-3.69, 9.09, 6.92], [0.74, 1.51, 7.49], [-3.69, 10.61, 8.49], [0.74, 3.03, 9.18], [-3.69, 10.61, 10.81], [-5.17, 9.09, 11.48], [-3.69, 9.09, 12.49], [0.74, 1.51, 13.17], [-3.69, 9.1, 14.85], [0.74, 1.51, 15.55], [-3.7, 10.63, 16.57], [0.69, 3.1, 17.13], [-3.69, 12.12, 6.92], [0.74, 4.54, 7.49], [2.22, 4.55, 8.49], [0.74, 6.06, 9.18], [2.22, 4.55, 10.81], [0.74, 3.03, 11.48], [-3.69, 12.12, 12.49], [0.74, 4.54, 13.15], [-3.69, 12.11, 14.82], [0.74, 4.54, 15.44], [2.21, 4.55, 16.44], [0.64, 5.98, 17.12], [2.22, 6.06, 6.92], [0.74, 7.57, 7.49], [2.22, 7.58, 8.49], [0.74, 9.09, 9.18], [2.22, 7.58, 10.81], [0.74, 6.06, 11.48], [2.22, 6.06, 12.49], [0.74, 7.58, 13.17], [2.22, 6.07, 14.82], [0.74, 7.57, 15.54], [2.21, 7.47, 16.54], [0.94, 9.14, 17.16], [2.22, 9.09, 6.92], [0.74, 10.6, 7.49], [2.22, 10.61, 8.49], [0.74, 12.12, 9.18], [2.22, 10.61, 10.81], [0.74, 9.09, 11.48], [2.22, 9.09, 12.49], [0.74, 10.61, 13.16], [2.22, 9.07, 14.82], [0.74, 10.63, 15.49], [2.22, 10.7, 16.41], [0.72, 12.19, 17.13], [2.22, 12.12, 6.92], [0.74, 13.64, 7.49], [2.22, 13.64, 8.49], [0.74, 15.15, 9.18], [2.22, 13.64, 10.81], [0.74, 12.12, 11.48], [2.22, 12.12, 12.49], [0.74, 13.64, 13.14], [2.22, 12.13, 14.77], [0.74, 13.63, 15.44], [2.23, 13.62, 16.36], [0.79, 15.1, 17.09], [-3.69, 6.06, 6.92], [0.74, 16.67, 7.49], [-3.69, 7.58, 8.49], [-5.17, 9.09, 9.18], [-3.69, 7.58, 10.81], [0.74, 15.15, 11.48], [-3.69, 6.06, 12.49], [0.74, 16.67, 13.17], [-3.69, 6.09, 14.8], [0.74, 16.67, 15.53], [-3.68, 7.6, 16.54], [-5.2, 9.11, 17.22], [-0.74, 15.15, 6.92], [3.69, 7.57, 7.49], [-0.74, 16.67, 8.49], [3.69, 9.09, 9.18], [-0.74, 16.67, 10.81], [3.69, 6.06, 11.48], [-0.74, 15.15, 12.49], [3.69, 7.58, 13.17], [-0.74, 15.17, 14.81], [3.7, 7.56, 15.56], [-0.74, 16.65, 16.54], [3.49, 9.14, 17.2], [5.17, 9.09, 6.92], [3.69, 10.6, 7.49], [-0.74, 1.52, 8.49], [3.69, 12.12, 9.18], [-0.74, 1.52, 10.81], [3.69, 9.09, 11.48], [5.17, 9.09, 12.49], [3.69, 10.6, 13.16], [5.16, 9.08, 14.85], [3.69, 10.63, 15.5], [-0.77, 1.53, 16.48], [3.74, 12.2, 17.17], [-0.74, 3.03, 6.92], [-2.22, 4.54, 7.49], [-0.74, 4.55, 8.49], [-2.22, 6.06, 9.18], [-0.74, 4.55, 10.81], [3.69, 12.12, 11.48], [-0.74, 3.03, 12.49], [-2.22, 4.55, 13.14], [-0.73, 3.02, 14.79], [-2.22, 4.54, 15.44], [-0.75, 4.53, 16.35], [-2.21, 5.95, 17.14], [0.12, 0.22, 29.12], [0.12, 2.3, 28.36], [0.11, 14.6, 28.37], [-3.82, 8.53, 28.43], [-3.82, 10.61, 27.73], [0.12, 2.68, 26.23], [2.09, 13.9, 25.6], [0.12, 17.11, 25.5], [-3.82, 10.99, 25.49], [0.12, 13.1, 24.86], [2.08, 14.42, 23.37], [-3.84, 7.51, 22.77], [0.13, 1.56, 22.62], [0.11, 13.6, 22.65], [0.1, 15.76, 22.0], [-3.84, 8.08, 20.58], [-3.81, 10.25, 19.95], [-0.24, 4.37, 19.4], [0.09, 16.34, 19.85], [-5.71, 9.38, 19.02], [-1.85, 9.32, 29.12], [-1.85, 11.39, 28.36], [-1.86, 5.51, 28.37], [0.12, 8.53, 28.43], [0.12, 10.61, 27.73], [-1.85, 11.77, 26.23], [0.12, 4.81, 25.6], [-1.85, 8.01, 25.5], [0.12, 10.99, 25.49], [-1.85, 4.01, 24.86], [0.13, 5.33, 23.37], [0.15, 7.51, 22.75], [-1.83, 10.57, 22.67], [-1.85, 4.51, 22.66], [-1.84, 6.68, 22.02], [0.14, 8.1, 20.52], [0.11, 10.22, 19.9], [-1.89, 13.28, 19.68], [-1.85, 7.27, 19.89], [-1.91, 9.4, 19.08], [2.09, 9.32, 29.12], [2.09, 11.39, 28.36], [2.08, 5.51, 28.37], [4.06, 8.53, 28.43], [4.06, 10.61, 27.73], [2.09, 11.77, 26.23], [-1.85, 13.9, 25.6], [2.09, 8.01, 25.5], [4.06, 10.99, 25.49], [2.09, 4.01, 24.86], [-1.86, 14.42, 23.39], [4.04, 7.5, 22.75], [2.08, 10.67, 22.56], [2.1, 4.51, 22.66], [2.09, 6.66, 21.94], [4.06, 8.12, 20.54], [4.09, 10.25, 19.95], [2.01, 13.51, 19.31], [2.12, 7.24, 19.76], [2.14, 9.32, 18.86]], "largest_force_eV_per_A": 0.023}, "run_times": ["structure search with the learned potential PET-MAD and D3 (204 atoms): 209 s on 16 vCPUs (AMD EPYC).", "r²SCAN+rVV10 relaxation of a slab in our DFT code, 3 runs (60 to 204 atoms): 206 to 3,449 s each on 16 vCPUs (AMD EPYC).", "r²SCAN+rVV10 single point of a slab in our DFT code, 2 runs (204 atoms): 547 to 995 s each on 60 vCPUs (AMD EPYC).", "r²SCAN+rVV10 relaxation of a slab in our DFT code, 2 runs (144 atoms): 88 to 129 s each on 16 vCPUs (AMD EPYC).", "r²SCAN+rVV10 single point of a slab in our DFT code, 2 runs (144 atoms): 41 to 152 s each on 16 vCPUs (AMD EPYC).", "r²SCAN+rVV10 single point of a slab in our DFT code (60 atoms): 156 s on 16 vCPUs (AMD EPYC)."]}